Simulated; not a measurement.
{"formula": "CuTa2Se6", "space_group": "C2/m", "property": "plasma frequency and Fermi velocity", "method": {"name": "r²SCAN+rVV10", "program": "The DFT code and BoltzTraP2 26.3.1", "known_error": "In our tests on 28 metals, its plasma frequencies missed the measured ones by 13% in the median and were mostly too high, most of all in the magnets Fe and FeSn, at 1.7 and 2.6 times the measured."}, "notes": ["BoltzTraP2 interpolated the bands from 2169 irreducible k-points. The sums over the Fermi surface are at 300 K, without spin–orbit coupling. The plasma frequency is Drude's, unscreened. All electrons are taken to have one mean free path λ, which isn't calculated. Correlations that make electrons heavier are left out."], "structure": {"cell": {"a": 12.67, "b": 3.39, "c": 10.573, "beta": 118.23}, "sites": [["Cu", "2a", 0, 0, 0], ["Ta", "4i", 0.3179, 0, 0.7097], ["Se", "4i", 0.0073, 0, 0.2295], ["Se", "4i", 0.2154, 0, 0.1267], ["Se", "4i", 0.3431, 0, 0.4652]], "relaxed_in": "r²SCAN+rVV10", "starting_structure": "a calculated one from the Alexandria database"}, "values": {"plasma_frequency_eV": 2.16, "rms_fermi_velocity_1e5_m_per_s": 2.98, "resistivity_times_mean_free_path_1e-16_ohm_m2": 35.6, "lowest_plasma_frequency_eV": 1.06, "highest_plasma_frequency_eV": 3.23, "resistivity_times_mean_free_path_along_best_axis_1e-16_ohm_m2": 18.8, "resistivity_times_mean_free_path_along_worst_axis_1e-16_ohm_m2": 101}, "ground_state": {"method": "r²SCAN+rVV10", "program": "dft", "energy_above_hull_meV_per_atom": 62, "magnetic_order": "none"}, "notes_on_the_results": {"notes": ["The plasma frequency is 3.23 eV along b, 1.57 at 6° from the normal to the bc plane and 1.06 at 6° from c, with a root mean square of 2.16. On their own k-mesh, these sums have 0.45 states per eV and atom at the Fermi level.", "The resistivity times λ is 18.8 × 10⁻¹⁶ Ω m² along b, 46.7 at 6° from the normal to the bc plane and 101 at 6° from c, with a harmonic mean of 35.6."]}, "run_times": {"this_property": ["r²SCAN+rVV10 single point with band energies, 8 runs (9 atoms, 240 k-points): from 13 s (bands at 111 k-points) to 23 s (bands at 320 k-points) on 16 vCPUs (AMD EPYC), summing to 2.5 min.", "BoltzTraP2, band interpolation and Boltzmann transport, 4 runs (9 atoms, 3 bands): from 2 s (111 irreducible k-points) to 20 s (2,169 irreducible k-points) on 4 vCPUs (Intel Xeon), summing to 29 s.", "Together these used 43 vCPU-minutes."]}}